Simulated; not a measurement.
{"formula": "NaAg2CuCl6", "space_group": "P1", "property": "magnetic ground state among collinear orders", "method": {"name": "r²SCAN", "program": "dft", "known_error": "On insulators without a U in our tests, it told rightly whether a magnet has a net moment or is an antiferromagnet in 124 of 135, missed measured ordered moments by 0.4 μB on average, and gave an order to 9 of 22 that really have none. Its competing phases and elements may have used any of our builds. Put on one zero, their energies agreed within 0.13 meV per atom in nine of ten, but about one magnetic run in fifty ended in another state."}, "notes": ["The moments are spins alone, and a site's is that within a sphere whose radius is about 0.4 of its atom's shortest bond.", "A label such as Ag1 counts that element's sites, in the structure's order.", "r²SCAN binds monovalent Cu in halides too weakly against divalent Cu and the metal, by 0.3 to 0.5 eV for each Cu atom in our tests against measurement. So it makes the real CuCl, CuBr and CuI unstable, and halides with less Cu too stable."], "caution": "Some of these results are doubtful; see the notes after them.", "structure": {"cell": {"a": 6.44, "b": 6.511, "c": 6.948, "alpha": 62.44, "beta": 88.44, "gamma": 65.8}, "sites": [["Na", "1a", 0, 0, 0], ["Ag", "1a", 0.298, 0.3988, 0.8911], ["Ag", "1a", 0.8034, 0.3866, 0.4251], ["Cu", "1a", 0.4797, 0.0217, 0.463], ["Cl", "1a", 0.0697, 0.5056, 0.186], ["Cl", "1a", 0.2654, 0.8657, 0.7001], ["Cl", "1a", 0.4079, 0.8944, 0.2262], ["Cl", "1a", 0.5764, 0.1694, 0.6794], ["Cl", "1a", 0.6844, 0.2114, 0.2159], ["Cl", "1a", 0.8993, 0.509, 0.6844]], "relaxed_in": "r²SCAN", "starting_structure": "a calculated one from the Alexandria database"}, "values": {"magnetic_order": "antiferromagnetic", "kind_of_order_is_decided_in_this_method": true, "net_moment_μB_per_formula_unit": 0.0, "site_moments_μB": {"Ag1": [0.04, -0.04], "Ag2": [0.29, -0.29], "Cu": [0.56, -0.56], "Cl1": [0.1, -0.1], "Cl2": [0.06, -0.06], "Cl3": [0.07, -0.07], "Cl6": [0.1, -0.1]}, "list_of_orders": [{"order": "the ground state's order (spins opposed in all of the Ag2–Cu pairs at 3.68 Å, none at 3.93 Å, all at 3.96 Å and all at 5.85 Å)", "energy_meV_per_magnetic_atom": -3.2}, {"order": "spins opposed in all of the Ag2–Cu pairs at 3.68 Å, all at 3.93 Å, none at 3.96 Å and none at 5.85 Å", "energy_meV_per_magnetic_atom": -2.8}, {"order": "spins opposed in all of the Ag2–Cu pairs at 3.68 Å, none at 3.93 Å, none at 3.96 Å and all at 5.85 Å", "energy_meV_per_magnetic_atom": -0.3}, {"order": "spins opposed in all of the Ag2–Cu pairs at 3.68 Å, all at 3.93 Å, all at 3.96 Å and all at 5.85 Å", "energy_meV_per_magnetic_atom": 0}]}, "ground_state": {"method": "r²SCAN", "program": "dft", "energy_above_hull_meV_per_atom": 36}, "notes_on_the_results": {"notes": ["By their coarse meshes of k-points, the list's energies can be several meV off.", "Spins are opposed in all of the Ag2–Cu pairs at 3.68 Å and in none at 3.93 Å. The spins form (011) layers 1.8 to 3.7 Å apart, two up and two down.", "This is the lowest state found from 14 collinear starts. The list's distances and energies, per magnetic atom, are from rougher runs with fewer k-points, on the structure relaxed from parallel spins. With the full k-points, and relaxed only where that promised a gain, this state lies 3.5 meV per magnetic atom below the state that parallel spins led to. Relaxing this order promised next to no gain, so its structure is the one to which the parallel start relaxed. Some spins of a parallel start turned over by themselves, so there is no relaxed parallel state to compare with. One of the rougher runs did end with its spins parallel, at +12.4 on the list's scale. The list leaves out further states, from +3.6 up. The atoms that count as magnetic here are half of the Ag and all of the Cu.", "Without a U, the gap in r²SCAN of a compound with moments on an open d shell can be several times too narrow."]}}